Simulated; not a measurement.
{"formula": "LiZn2GaSe4", "space_group": "I-42m", "property": "elastic stiffness", "method": {"name": "r²SCAN, from the stresses under strains of about 1% with the atoms relaxed, at 0 K", "program": "dft", "known_error": "In our tests of r²SCAN on semiconductors and insulators without moments, the bulk modulus was typically 6% from the measured one (167 crystals), and the shear modulus 4%, mostly too high (57)."}, "notes": ["The constants are the independent ones, in Voigt's notation, with x along a and y in the plane of a and b.", "The first three moduli are a polycrystal's, as Hill's means of Reuss's and Voigt's bounds, and they give the sound speeds and the Debye temperature. The hydrostatic bulk modulus is a single crystal's, in the limit of zero pressure. The minimum conductivity is Cahill's estimate of what vibrations alone would carry in the same solid fully disordered, at high temperature, and isn't the crystal's.", "An elastically stable crystal can still have unstable vibrations.", "The remaining notes are on the crystal's structure and ground state.", "The gap in r²SCAN is typically 20 to 30% too narrow, by our tests."], "values": {"bulk_modulus_GPa": 52.3, "shear_modulus_GPa": 24.9, "young_modulus_GPa": 64.6, "poisson_ratio": 0.29, "elastically_stable": true, "elastic_constants_GPa": {"C11": 72.9, "C12": 39.3, "C13": 43.2, "C33": 74.1, "C44": 35.2, "C66": 32.2}, "density_g_per_cm3": 4.74, "hydrostatic_bulk_modulus_GPa": 52.3, "bulk_modulus_bounds_GPa": [52.3, 52.3], "shear_modulus_bounds_GPa": [23.1, 26.8], "universal_anisotropy_index": 0.8, "bulk_over_shear_modulus": 2.1, "young_moduli_along_x_y_z_GPa": [43.5, 43.5, 40.8], "linear_compressibilities_along_x_y_z_per_TPa": [6.74, 6.74, 5.63], "longitudinal_sound_speed_km_per_s": 4.25, "transverse_sound_speed_km_per_s": 2.29, "mean_sound_speed_km_per_s": 2.56, "debye_temperature_K": 268, "minimum_lattice_thermal_conductivity_W_per_m_K": 0.61}, "structure": {"cell": {"a": 5.735, "c": 11.144}, "sites": [["Li", "2a", 0, 0, 0], ["Zn", "4d", 0, 0.5, 0.25], ["Ga", "2b", 0, 0, 0.5], ["Se", "8i", 0.243, 0.243, 0.3749]], "relaxed_in": "r²SCAN", "starting_structure": "a calculated one, made by putting other elements into a structure from the Materials Project or the Crystallography Open Database and relaxing it with the learned potential PET-OMat"}, "ground_state": {"method": "r²SCAN", "program": "dft", "energy_above_hull_meV_per_atom": 2, "magnetic_order": "none"}, "run_times": {"this_property": ["r²SCAN relaxation in a fixed cell for the elastic constants, 5 runs (8 atoms, 5×5×5 k-mesh): from 9 s (1 step) to 93 s (4 steps) on 4 vCPUs, summing to 3.5 min."]}}